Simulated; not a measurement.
{"formula": "Hg2PBrCl", "space_group": "C2/m", "property": "effective masses", "method": {"name": "r²SCAN+rVV10 without spin–orbit coupling or phonons, as the bare bands' conductivity masses, averaged over each edge's carriers at 300 K", "program": "The DFT code and BoltzTraP2 26.3.1", "known_error": "In our tests against HSE06 with spin–orbit coupling, r²SCAN's mean masses were 8% off for the electrons of 12 semiconductors and 13% off for the holes of nine, which were mostly too light."}, "notes": ["A carrier's mass is the harmonic mean over directions.", "The distance to the next band is the least at one k-point, among the states within 0.1 eV of the edge.", "Spin–orbit coupling on its heavy atoms can change the masses markedly.", "Coordinates of k are in the reciprocal axes of the conventional cell.", "The remaining notes are on the crystal's structure and ground state.", "The gap in r²SCAN+rVV10 is typically 20 to 30% too narrow, by our tests."], "structure": {"cell": {"a": 8.857, "b": 8.064, "c": 7.735, "beta": 117.53}, "sites": [["Hg", "4e", 0.25, 0.25, 0], ["Hg", "4i", 0.2227, 0, 0.4266], ["P", "4i", 0.139, 0, 0.081], ["Br", "4h", 0, 0.2293, 0.5], ["Cl", "4i", 0.391, 0, 0.7826]], "relaxed_in": "r²SCAN+rVV10", "starting_structure": "a calculated one, made by putting other elements into a structure from the Materials Project or the Crystallography Open Database and relaxing it with the learned potential PET-OMat"}, "values": {"electron_mass_mₑ": 0.33, "electron_masses_by_direction_mₑ": {"at 9° from the normal to the ab plane": 0.28, "along b": 0.33, "at 9° from a": 0.39}, "electron_density_of_states_mass_mₑ": 0.5, "effective_density_of_conduction_states_at_300_K_per_cm3": 8.9e+18, "conduction_bottom_at": "near k = (0.37, 0, −0.03)", "distance_to_the_next_conduction_band_eV": 0.86, "hole_mass_mₑ": 0.93, "hole_masses_by_direction_mₑ": {"at 14° from a": 0.6, "along b": 1.1, "at 14° from the normal to the ab plane": 1.6}, "hole_density_of_states_mass_mₑ": 2.7, "effective_density_of_valence_states_at_300_K_per_cm3": 1.1e+20, "valence_top_at": "near k = (0.93, 0, −0.65)", "distance_to_the_next_valence_band_eV": 0.32}, "ground_state": {"method": "r²SCAN+rVV10", "program": "dft", "energy_above_hull_meV_per_atom": 0, "magnetic_order": "none"}, "run_times": {"this_property": ["r²SCAN+rVV10 single point with band energies, 5 runs (10 atoms, 45 k-points): from 6 s (bands at 69 k-points) to 33 s (bands at 292 k-points) on 16 vCPUs (Intel Xeon), summing to 1.8 min.", "r²SCAN+rVV10 single point with band energies (10 atoms, 45 k-points, bands at 2 k-points): 11 s on 4 vCPUs (Intel Xeon).", "BoltzTraP2, band interpolation and Boltzmann transport (10 atoms, 3 bands, 571 irreducible k-points): 5 s on 4 vCPUs (AMD EPYC).", "Together these used 29 vCPU-minutes."]}}